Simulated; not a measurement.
{"fragment": "SiCl2I2", "formula": "SiCl2I2", "face": "C54-TiSi₂(131)", "about": "Part of a network of reactions for the thermal atomic layer deposition of TiSi2 on itself. The slab was cut from the crystal at rev-vdW-DF2's lattice (a = 4.805, b = 8.267, c = 8.541 Å), and is 7.5 Å thick, with its lowest 50% of atoms held and Si and Ti outermost. In rev-vdW-DF2 its surface energy is 10% above that of the lowest face that was tried, (111), at chemical potentials midway between those of the film's equilibria with its two neighbouring solids. In rev-vdW-DF2's tests of this slab with Cl, CO and an adatom, a finer k-mesh than the energies' moved an energy of adsorption by up to 0.01 eV (0.8%), a wider cell (where the site was the same) by 0.008 eV (0.5%), and more held layers by 0.01 eV (0.7%), where the percentages are of those energies' mean size. By rev-vdW-DF2's static energies this ending would take up more Si even at the film's Si-poor limit, so a lone fragment here binds to a face that would probably be partly covered. The film is taken to be this form of the crystal, though it may grow in another, or be amorphous.", "method": "Plane-wave PAW DFT. rev-vdW-DF2 made the structures and vibrations, from starts that learned potentials proposed, and r²SCAN+rVV10, optB88-vdW and RPBE are single points on those structures. optB88-vdW is close kin to rev-vdW-DF2, so their agreement shows little, and RPBE has no dispersion, so it binds large fragments too weakly. A star marks what is adsorbed. Each fragment is alone in its cell on a clean face, where a film that grows is crowded and rough. Energies are electronic, with no zero-point energy unless they say so. The slab is Ti24Si48, with its lowest 36 atoms held, in a cell of 1.11 nm² by 25 Å, with a dipole correction. Its k-mesh is 2×2 shifted for structures and 3×3 shifted for energies, which are extrapolated from a Gaussian smearing of 0.2 eV. Each energy had a search for lower electronic states. rev-vdW-DF2's also tested for a magnet, and the other methods have spin only where it found one. Free molecules and solids were relaxed in rev-vdW-DF2 too, in cells and meshes of their own, and each method has one cutoff for them and the slab. Atoms count as bonded within 1.22 times the sum of their covalent radii plus 0.1 Å, and hollows of different stacking aren't told apart. Wavenumbers are with the slab held still, so by the reduced mass the stretch of a bond to one of its atoms is too low, by up to about half where that atom is much the lighter.", "search": "The learned potential PET-MAD relaxed 112 starts, which were made by bringing the free molecule down onto the face, so a form that lies behind a barrier isn't among them. It then tried 96 changes to the lowest. Another learned potential relaxed 144 more starts. DFT relaxed 3 of the proposed structures.", "known_errors": ["Against 9 binding energies of H, O and small molecules on Ru, Rh and Ir, derived from measurements, the mean absolute error was 0.33 eV (29% of the mean size) in rev-vdW-DF2, 0.49 (43%) in r²SCAN+rVV10, 0.33 (29%) in optB88-vdW and 0.29 (25%) in RPBE. In rev-vdW-DF2, all of them were too strong. RPBE's error is mostly that of NH₃ and two alkanes, which it binds too weakly or not at all. In rev-vdW-DF2, 7 differences between them of over 0.2 eV (0.61 on average) were 25% off, and 100% had the right sign. So rev-vdW-DF2 missed our pass mark (0.2 eV and 25%, with differences under 50% off and 85% right in sign). Trends between faces are barely tested. No measured case had a halogen, a precursor or a large ligand, or was on Mo or a compound.", "A random 75 early fragments were searched again, about three times as hard and from another seed. In rev-vdW-DF2 that found a state over 0.1 eV lower (3% of a mean formation energy) in 6 of them, by at most 0.8 eV. The larger ones among them had had about 50 to 65 starts on PET-MAD, where later ones have 112."], "first_starts_that_became_something_else_on_PET-MAD": {"SiCl2I* + I*": 54, "SiCl* + Cl* + 2 I*": 11, "SiI* + 2 Cl* + I*": 9, "SiCl2* + 2 I*": 3, "others": 2}, "adsorption_energy_eV": {"reaction": "SiCl2I2(g) → SiCl2I2*", "rev-vdW-DF2": -2.67, "r²SCAN+rVV10": -2.53, "optB88-vdW": -2.64, "RPBE": -1.0, "range": "1.67 eV, 76% of their mean size (0.14 eV without RPBE)", "signs": "agree"}, "formation_energy_eV": {"reaction": "2 HCl(g) + SiH4(g) + 2 HI(g) → SiCl2I2* + 4 H2(g)", "rev-vdW-DF2": -5.54, "r²SCAN+rVV10": -5.51, "optB88-vdW": -5.59, "RPBE": -3.5, "range": "2.09 eV, 42% of their mean size (0.08 eV without RPBE)", "signs": "agree"}, "desorption": {"about": "Whole, by detailed balance with an ideal gas, assuming that every collision sticks with no barrier, on 15 sites a nm². It may react sooner. The adsorbate's atoms vibrate harmonically on a rigid slab, with imaginary modes and those under 50 cm⁻¹ raised to that, which understates the entropy of what is loosely bound.", "°C": [200, 300, 400], "rev-vdW-DF2_zero_point_change_on_adsorbing_eV": -0.02, "free_energy_of_adsorption_at_10_Pa_eV": {"rev-vdW-DF2": [-1.37, -1.11, -0.85], "r²SCAN+rVV10": [-1.22, -0.96, -0.71], "optB88-vdW": [-1.34, -1.08, -0.82], "RPBE": [0.3, 0.56, 0.82]}, "log10_rate_constant_per_s": {"rev-vdW-DF2": [-10.9, -6.1, -2.8], "r²SCAN+rVV10": [-9.4, -4.9, -1.7], "optB88-vdW": [-10.6, -5.9, -2.6], "RPBE": [6.8, 8.5, 9.7], "range": [17.7, 14.6, 12.5], "range_without_RPBE": [1.5, 1.2, 1.1]}}, "in_rev-vdW-DF2": {"bonded": "Cl to 1 Ti; Si to 1 Si and 1 Ti; I to 1 Ti; I to 1 Si and 1 Ti", "bonds_to_the_slab_Å": {"Cl1–Ti(s)": [2.44], "Si2–Ti(s)": [2.7], "Si2–Si(s)": [2.91], "I4–Ti(s)": [2.73], "I5–Si(s)": [2.84], "I5–Ti(s)": [3.1]}, "own_bonds_Å": {"Cl1–Si2": 2.37, "Si2–Cl3": 2.12, "Si2–I4": 2.77, "Si2–I5": 3.05}, "bader_charge_e": -1.02, "bader_charges_e": {"Cl1": -0.66, "Si2": 1.07, "Cl3": -0.72, "I4": -0.39, "I5": -0.34}, "work_function_eV": {"clean": 4.38, "with_it": 4.85}, "d_band_centre_of_the_bonded_atoms_when_clean_eV": 1.04, "largest_move_of_a_slab_atom_Å": 0.26, "wavenumbers_cm-1": "33 41 44 50 77 81 101 108 117 148 153 159 196 274 448", "structure_Å": "Cl1 0.00 0.00 2.48; Si2 -0.17 -2.31 2.00; Cl3 0.08 -3.13 3.94; I4 -2.90 -2.27 2.51; I5 2.87 -2.45 2.12; Ti(s) 0.10 0.20 0.05; Ti(s) 1.05 -2.76 -0.36; Si(s) -1.06 -4.17 -0.05; Ti(s) -3.54 -3.02 -0.04; Si(s) 2.62 -0.80 -0.18"}, "doubts": ["Some of these results are doubtful; see the notes after them."], "notes_on_the_results": {"doubts": ["In DFT 1 of its 3 starts didn't stay whole, and the lowest of those became SiCl2I* + I*, so this minimum may be a high and short-lived one, whose energy is no guide to how strongly the face binds it."]}, "run_times": ["a search for a fragment's poses with the learned potential PET-MAD (77 atoms): 929 s on 16 vCPUs (AMD EPYC).", "relaxations with a learned potential, and not DFT (77 atoms): 12 s on one shared H100.", "rev-vdW-DF2 relaxation of a slab, 4 runs (72 to 77 atoms): 31 to 238 s each on 16 vCPUs (AMD EPYC, Intel Xeon).", "rev-vdW-DF2 single point on a slab, with a search for lower electronic states, 3 runs (72 to 77 atoms): 14 to 377 s each on 16 vCPUs (AMD EPYC, Intel Xeon).", "r²SCAN+rVV10 single point on a slab, with a search for lower electronic states, 2 runs (72 to 77 atoms): 84 to 104 s each on 16 vCPUs (AMD EPYC).", "optB88-vdW single point on a slab, with a search for lower electronic states, 2 runs (72 to 77 atoms): 31 to 44 s each on 16 vCPUs (AMD EPYC).", "RPBE single point on a slab, with a search for lower electronic states, 2 runs (72 to 77 atoms): 40 to 80 s each on 16 vCPUs (Intel Xeon).", "rev-vdW-DF2 force constants of an adsorbate by finite differences in the DFT code (77 atoms): 456 s on 16 vCPUs (AMD EPYC)."]}